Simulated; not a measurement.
{"formula": "Cs2Co(SO4)2·6H2O", "space_group": "P2_1/c", "property": "orbital make-up of the electronic states", "method": {"name": "r²SCAN+U (U = 2.3 eV on Co), with Löwdin's projections of the states", "program": "our DFT code", "known_error": "In our tests on eleven compounds of Cr to Ni, VASP's U, which acts on other orbitals than our DFT code's, gave the d states 1 to 9 points more of the valence edge, in one made the lowest empty state another band's, and moved the d states' centre up by up to 0.4 eV and the anion's p down by up to 0.6 in the five where those were compared, while another choice of orbitals often changes a share by 10 to 60% of itself."}, "notes": ["Our DFT code projects the states on free atoms' orbitals, made orthogonal by Löwdin's method, and our own script averages over energy, so counts and shares are approximate.", "A shell's centre is the mean energy of the middle 80% of its filled states, over all its element's atoms, and its marks are the means around their 10% and 90% points. Its count includes its share of the bonds, so a formally empty shell has one too.", "What a shell has below the lowest energy that is counted, as in the 2s bands of N, O and F, is left out, so its count can be short.", "Energies are from the valence-band top, and states are counted down to −12 eV, or −17 for Cs 5p. A shell may have gaps between its marks, so its centre is a mean and needn't be a level. Weight in a distant band can pull a mark far out, and the centre too.", "The U lowers the filled states of the shell that it acts on and raises the empty ones, so these figures depend on its size.", "The shares of the highest filled and the lowest empty state are means over any states that are degenerate with them. Those within 0.3 eV can differ, since a flatter band nearby can outweigh that state.", "The rest of the states lies in shells that aren't named, such as most elements' outer s, or in no orbital, as between the atoms. Most metals' empty p shells aren't projected on, so their neighbours' counts and shares take in part of that weight.", "The empty d shell of Cs isn't projected on, so the other atoms' shares take in part of that weight.", "These states are calculated without spin–orbit coupling, which would split Cs 5p.", "The remaining notes are on the crystal's structure and ground state.", "In our tests on oxides, the gap in r²SCAN with a U missed measured ones by 0.5 eV on average, and was about as often too wide as too narrow.", "r²SCAN+U can choose the wrong magnetic order, or give one to a crystal that really has none."], "caution": "The crystal's structure or ground state is in some doubt; see the notes after the results.", "structure": {"cell": {"a": 6.368, "b": 12.837, "c": 9.273, "beta": 107.55}, "sites": [["Cs", "4e", 0.3587, 0.1439, 0.6326], ["Co", "2a", 0, 0, 0], ["H", "4e", 0.0168, 0.6822, 0.6513], ["H", "4e", 0.0705, 0.5961, 0.7769], ["H", "4e", 0.0865, 0.13, 0.2363], ["H", "4e", 0.317, 0.1015, 0.21], ["H", "4e", 0.3079, 0.6411, 0.519], ["H", "4e", 0.3377, 0.5597, 0.4036], ["S", "4e", 0.2577, 0.6451, 0.1027], ["O", "4e", 0.0107, 0.1089, 0.8299], ["O", "4e", 0.0585, 0.6823, 0.1397], ["O", "4e", 0.1592, 0.1138, 0.1599], ["O", "4e", 0.1944, 0.5775, 0.9675], ["O", "4e", 0.2964, 0.566, 0.4968], ["O", "4e", 0.3855, 0.7357, 0.0767], ["O", "4e", 0.3992, 0.584, 0.2325]], "relaxed_in": "r²SCAN+U (U = 2.3 eV on Co)", "starting_structure": "a measured one from the Crystallography Open Database"}, "values": {"filled_shells": {"Cs 5p": {"electrons_per_atom": 6.0, "centre_eV": -6.35, "lower_mark_eV": -6.7, "upper_mark_eV": -5.3}, "Co 3d": {"electrons_per_atom": 7.2, "centre_eV": -1.95, "lower_mark_eV": -5.1, "upper_mark_eV": -0.1}, "H 1s": {"electrons_per_atom": 0.4, "centre_eV": -7.57, "lower_mark_eV": -8.8, "upper_mark_eV": -4.8}, "S 3p": {"electrons_per_atom": 1.2, "centre_eV": -6.2, "lower_mark_eV": -7.6, "upper_mark_eV": -4.3}, "O 2p": {"electrons_per_atom": 5.0, "centre_eV": -3.64, "lower_mark_eV": -7.6, "upper_mark_eV": -0.8}}, "shares_within_0.3_eV_of_the_valence_band_top_percent": {"Co 3d": 86, "O 2p": 13, "the rest": 1}, "shares_within_0.3_eV_of_the_conduction_band_bottom_percent": {"Co 3d": 96, "O 2p": 2, "the rest": 1}, "shares_of_the_highest_filled_state_percent": {"Co 3d": 83, "O 2p": 16, "the rest": 1}, "shares_of_the_lowest_empty_state_percent": {"Co 3d": 96, "O 2p": 2, "the rest": 1}, "other_spins_edge_below_the_valence_band_top_eV": 0.35, "other_spins_edge_above_the_conduction_band_bottom_eV": 1.04, "top_and_bottom_have_opposite_spins": false}, "ground_state": {"method": "r²SCAN+U", "program": "our DFT code", "energy_above_hull_meV_per_atom": 0, "magnetic_order": "ferromagnetic", "kind_of_order_is_decided_in_this_method": false}, "notes_on_the_results": {"notes": ["The highest energy at which Cs 5p holds most of the states is −6.26 eV, with no empty range between that and the next filled states.", "The remaining notes are on the crystal's structure and ground state.", "The magnetic order is undecided, since the lowest states are too close to rank with confidence.", "The electrons with a U may settle in several states, and this is the lowest that a search found in this cell."]}, "run_times": {"this_property": ["Our DFT code, r²SCAN+U single point with density of states (62 atoms, 36 k-points, 315-point k-mesh for the density of states, spin-polarised): 5.2 min on 16 vCPUs (AMD EPYC)."]}}